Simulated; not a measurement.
{"formula": "La6AuZn5", "space_group": "Immm", "property": "relaxed structure and formation energy", "method": {"name": "r²SCAN", "program": "dft", "known_error": "On alloys and other crystals with few anions or none in our tests, it missed measured formation enthalpies by 0.05 eV per atom and volumes by 1.5% on average. Its competing phases and elements may have used any of our builds. Put on one zero, their energies agreed within 0.13 meV per atom in nine of ten, but about one magnetic run in fifty ended in another state."}, "notes": ["A learned potential took the relaxation's first steps, and DFT finished it. No distortion of lower symmetry was looked for, except any that an order of spins or orbitals brings, so the crystal may be unstable against one.", "The values with spin–orbit coupling rest on a further run, with no atom moved. All the others leave it out.", "The hull is built from a list of measured and predicted phases of these elements, in the same method. Most of those were relaxed by a learned potential and then loosely by DFT, which in a few left the potential's cell as it was.", "In our tests the cohesive energies of 22 transition metals missed by 0.4 eV per atom on average, and a compound carries its elements' errors in proportion.", "The states at the Fermi level are averaged over about 0.1 eV.", "A label such as La1 counts that element's sites, in the structure's order.", "The formation energy is relative to double hcp La, fcc Au and hcp Zn.", "Our list of phases has no other structure of this formula, so none was compared."], "structure": {"cell": {"a": 5.312, "b": 7.518, "c": 15.964}, "sites": [["La", "4g", 0, 0.2492, 0], ["La", "8l", 0, 0.2516, 0.3344], ["Au", "2b", 0, 0.5, 0.5], ["Zn", "2c", 0.5, 0.5, 0], ["Zn", "4i", 0, 0, 0.1759], ["Zn", "4j", 0.5, 0, 0.3312]], "relaxed_in": "r²SCAN", "before_relaxation": {"source": "a calculated one from the Alexandria database", "space_group": "Immm", "cell": {"a": 5.319, "b": 7.548, "c": 16}, "sites": [["La", "4g", 0, 0.2497, 0], ["La", "8l", 0, 0.2508, 0.334], ["Au", "2b", 0, 0.5, 0.5], ["Zn", "2c", 0.5, 0.5, 0], ["Zn", "4i", 0, 0, 0.1744], ["Zn", "4j", 0.5, 0, 0.3319]]}}, "values": {"formation_energy_eV_per_atom": -0.412, "energy_above_hull_meV_per_atom": 12, "cohesive_energy_eV_per_atom": 3.28, "band_gap_eV": 0.0, "states_at_fermi_level_per_eV_per_atom": 0.96, "unenhanced_sommerfeld_coefficient_mJ_per_K2_per_mol_of_atoms": 2.25, "density_g_per_cm3": 7.07, "volume_Å3_per_atom": 26.57, "magnetic_order": "none", "formation_energy_with_spin_orbit_eV_per_atom": -0.416, "band_gap_with_spin_orbit_eV": 0.0, "states_at_fermi_level_with_spin_orbit_per_eV_per_atom": 0.96, "dimensions_of_bonding": 3, "is_polar": false, "nearest_neighbours_Å": {"La–Zn": 3.16, "La–Au": 3.24}, "neighbours": {"La1": "2 Au at 3.25 Å, 6 Zn (2 at 3.26, 2 at 3.29 and 2 at 3.38 Å) and 6 La (5 at 3.75 and 1 at 3.77 Å)", "La2": "7 Zn at 3.16 to 3.26 Å, 1 Au at 3.24 Å and 6 La (1 at 3.74, 2 at 3.75 and 3 at 3.78 Å)", "Au": "8 La (4 at 3.24 and 4 at 3.25 Å) [cube]", "Zn1": "8 La (4 at 3.25 and 4 at 3.26 Å) [cube]", "Zn2": "8 La (2 at 3.16, 4 at 3.25 and 2 at 3.38 Å)", "Zn3": "8 La (2 at 3.24, 4 at 3.26 and 2 at 3.29 Å)"}, "shortest_distances_of_other_pairs_Å": {"Zn–Zn": 3.63, "Au–Zn": 3.76}, "lowest_mixture_of_other_formulas": [{"formula": "LaZn", "space_group": "Pm-3m", "share_of_atoms": 0.833, "formation_energy_eV_per_atom": -0.329, "structure_is_from": "the Materials Project"}, {"formula": "LaAu", "space_group": "Cmcm", "share_of_atoms": 0.167, "formation_energy_eV_per_atom": -0.9, "structure_is_from": "the Materials Project"}], "energy_above_that_mixture_meV_per_atom": 12}, "notes_on_the_results": {"notes": ["The relaxed crystal is itself among the listed phases, one from Alexandria.", "No lower state came from starting with parallel or opposed spins. The first, coarse run had moments, which died in the relaxation."]}, "run_times": {"relaxation_and_ground_state": ["The learned potential PET-MAD, first guess at the structure, which DFT may not use (12 atoms): 13 s on 4 vCPUs (AMD EPYC).", "r²SCAN single point, 8 runs (12 atoms): from 16 s (120 k-points, light settings) to 76 s (120 k-points, spin-polarised, light settings) on 4 vCPUs (AMD EPYC), summing to 5.9 min.", "r²SCAN single point, 3 runs: from 15 s (12 atoms, 320 k-points) to 2.6 min (24 atoms, 60 k-points, spin-polarised, light settings) on 16 vCPUs (AMD EPYC), summing to 3.5 min.", "r²SCAN relaxation, 2 runs (12 atoms, 135 k-points, spin-polarised, 5 steps): 42 to 44 s each on 16 vCPUs (AMD EPYC).", "r²SCAN single point with band energies (12 atoms, 144 k-points, bands at 136 k-points): 23 s on 16 vCPUs (AMD EPYC).", "r²SCAN single point with density of states (12 atoms, 72 k-points, 576-point k-mesh for the density of states): 16 s on 16 vCPUs (AMD EPYC).", "r²SCAN+SOC single point with density of states (12 atoms, 72 k-points, 576-point k-mesh for the density of states): 42 s on 16 vCPUs (AMD EPYC).", "Together these used 2.1 vCPU-hours."]}}